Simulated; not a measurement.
{"formula": "CaCrO4", "space_group": "I4_1/a", "property": "band gap", "method": {"name": "HSE06, without phonons or spin–orbit coupling, but for the values that name the coupling", "program": "dft", "known_error": "We have no test on chromates, and in our tests on 35 oxides of other early transition metals with wide gaps, HSE06 lay 1.0 eV above the measured edge of absorption on average."}, "notes": ["The chromate ion also absorbs light below this gap, by an excitation within the ion, so the gap is no edge of absorption.", "HSE06's band edges were sought on its k-mesh, at points where the ground state's bands lie at or near their edges, and where its own levels pointed to a narrower gap. So a place that symmetry doesn't fix is usually taken from those bands, and is only rough.", "Coordinates of k are in the reciprocal axes of the conventional cell."], "values": {"band_gap_eV": 3.58, "gap_type": "indirect", "valence_top_at": "near k = (0.17, 0.11, 0)", "conduction_bottom_at": "Γ", "least_direct_gap_eV": 3.65, "least_direct_gap_at": "Γ", "band_gap_with_spin_orbit_eV": 3.58}, "structure": {"origin_choice": 2, "cell": {"a": 5.034, "c": 11.662}, "sites": [["Ca", "4a", 0, 0.25, 0.125], ["Cr", "4b", 0, 0.25, 0.625], ["O", "16f", 0.1232, 0.0064, 0.7025]], "relaxed_in": "r²SCAN", "starting_structure": "a calculated one from the Open Quantum Materials Database"}, "ground_state": {"method": "r²SCAN", "program": "dft", "energy_above_hull_meV_per_atom": 27, "band_gap_eV": 2.45, "magnetic_order": "none"}, "notes_on_the_results": {"notes": ["At their nearest, the two edges' k-points lie 0.25 Å⁻¹ apart.", "Spin–orbit coupling doesn't change the gap in r²SCAN on this structure, and so is taken not to change HSE06's.", "The remaining notes are on the crystal's structure and ground state.", "The crystal lies 27 meV per atom above another structure of this formula, a measured one (COD 1010939) in space group I4_1/amd."]}, "run_times": {"this_property": ["HSE06 single point with band energies (12 atoms, 75 k-points, bands at 5 k-points): 13 s on 16 vCPUs (AMD EPYC).", "r²SCAN+SOC single point with band energies (12 atoms, 75 k-points, with a search for the band edges over many further k-points): 11 s on 16 vCPUs (AMD EPYC).", "Together these used 6.4 vCPU-minutes.", "Of these, the runs added for a study of the band edges with spin–orbit coupling (methods run: r²SCAN+SOC) used 2.9 vCPU-minutes.", "A calculation may also rest on runs that weren't added for it."]}}